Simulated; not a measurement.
{"formula": "Ca6TeSe5", "space_group": "C2/m", "property": "refractive index and optical absorption", "method": {"name": "r²SCAN+rVV10 by independent particles, moved to HSE06's gap, without excitons, local fields, phonons or spin–orbit coupling", "program": "dft", "known_error": "In our tests on 54 crystals with direct gaps over 1.2 eV, it missed the refractive index measured below the gap by 3% on average, while Abbe numbers were about a quarter too high, and absorption near the edge was often only half the measured."}, "notes": ["If p, d or f levels of Te form a band edge, spin–orbit coupling mixes them, which can brighten a weak or forbidden transition, though not one that parity forbids, and can shrink the spread between polarisations.", "The onsets share the error of HSE06's gap. In our tests on 150 semiconductors to which it gave 1 to 4 eV, HSE06 missed the measured gap by 0.3 eV on average, and was up to about 1 eV too narrow in ionic ones.", "Coordinates of k are in the reciprocal axes of the conventional cell.", "The remaining notes are on the crystal's structure and ground state.", "The gap in r²SCAN+rVV10 is typically 20 to 30% too narrow, by our tests.", "With spin–orbit coupling a gap in r²SCAN+rVV10 is usually too narrow, so it needn't be nearer the real one than the gap without."], "caution": "Some of these results are doubtful; see the notes after them.", "structure": {"cell": {"a": 7.333, "b": 12.696, "c": 7.328, "beta": 109.5}, "sites": [["Ca", "4i", 0.2591, 0, 0.7443], ["Ca", "8j", 0.2427, 0.3277, 0.7452], ["Te", "2a", 0, 0, 0], ["Se", "2d", 0, 0.5, 0.5], ["Se", "4g", 0, 0.3334, 0], ["Se", "4h", 0, 0.1649, 0.5]], "relaxed_in": "r²SCAN+rVV10", "starting_structure": "a calculated one from the Alexandria database"}, "values": {"refractive_index_at_long_wavelengths": 2.28, "electronic_permittivity": 5.22, "refractive_index_at_589_nm": 2.4, "birefringence_at_long_wavelengths": 0.0, "birefringence_at_589_nm": 0.001, "abbe_number": 14, "onset_of_direct_absorption_at_1_per_μm_eV": 3.5, "onset_above_band_gap_eV": 0.74, "onset_of_direct_absorption_at_10_per_μm_eV": 3.92, "direct_absorption_at_589_nm_per_μm": 0, "efficiency_of_an_ideal_solar_cell_0.5_μm_thick_by_direct_absorption_percent": 1.1}, "ground_state": {"method": "r²SCAN+rVV10", "program": "dft", "energy_above_hull_meV_per_atom": 16, "magnetic_order": "none"}, "notes_on_the_results": {"notes": ["Every transition is moved up by 0.50 eV, which makes the least direct gap 3.38 eV, as in HSE06. The band gap in HSE06 is 2.76 eV, and without phonons nothing is absorbed between the two.", "The transition across r²SCAN+rVV10's least direct gap, at the zone-boundary point k = (0, 1, 0), is weak: its Kane energy 2|p|²/m is 0.51 eV, as a mean over polarisations. The first transition at that point whose mean Kane energy is 1 eV or more lies 0.36 eV higher.", "Some polarisation reaches 1 per μm at 3.42 eV, and at 3.67 eV all of them do, a spread of 0.25 eV. The first polarisation lies at 51° from c and the last along b, 90° apart.", "Up to 10 eV, the mean ε₂, smoothed, has a peak of 8.3 at 6.6 eV.", "Sunlight (AM1.5G) offers 3.4 mA/cm² above the band gap of 2.76 eV, of which a film 500 nm thick on a mirror, with no reflection at its front, absorbs 0.5 by direct transitions. With only the radiative loss of a perfect absorber with that gap, a film's efficiency would be 1.1%. With so indirect a gap a real film also absorbs with a phonon's help, as silicon does, and could be far more efficient.", "Spin–orbit coupling, which is left out, narrows the least direct gap by 0.14 eV, and may move the onsets by as much."]}, "run_times": {"this_property": ["HSE06 single point with band energies (12 atoms, 36 k-points, bands at 1 k-point): 33 s on 16 vCPUs (AMD EPYC).", "r²SCAN+rVV10 single point with independent-particle optics, 2 runs (12 atoms, 60 k-points): 46 s (1 k-point for the optics, 56 empty bands) and 13 min (88 empty bands) on 4 vCPUs (AMD EPYC).", "Together these used 65 vCPU-minutes."]}}